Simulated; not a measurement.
{"formula": "Hf2V3Fe", "space_group": "P6_3/mmc", "property": "electric field gradients and quadrupole couplings", "method": {"name": "r²SCAN", "program": "dft", "known_error": "In our tests on 74 crystals, none a known magnet or with a U, 83 quadrupole couplings lay typically 10% from the measured ones, but small ones can be far off, and in four salts with nearly degenerate d orbitals Fe's Mössbauer splittings were mostly 1.6 to 3 times too large."}, "notes": ["The gradients are for atoms at rest. Vzz is the tensor's principal value of largest size. A coupling is the size of eQVzz/h, for the isotope's tabulated quadrupole moment Q (Stone, IAEA, INDC(NDS)-0833, 2021).", "Spin–orbit coupling is left out, which can move the gradients at and beside Hf. In our tests it moved some heavy elements' by next to nothing, and Bi's in Bi₂Se₃ by over half.", "The remaining notes are on the crystal's structure and ground state.", "r²SCAN puts the magnetic metals Cr, Fe and Co too low in energy beside many of their compounds, so one that has been made can seem unstable, most of all where that element is among its competing phases.", "r²SCAN can give a metal moments that are too large, or that the real one lacks, and can choose the wrong order."], "caution": "Some of these results are doubtful; see the notes after them.", "structure": {"cell": {"a": 5.209, "c": 8.038}, "sites": [["Hf", "4f", "1/3", "2/3", 0.0594], ["V", "6h", 0.8322, 0.6644, 0.25], ["Fe", "2a", 0, 0, 0]], "relaxed_in": "r²SCAN", "starting_structure": "a guess, made by putting other elements into another crystal's structure, and relaxing or resizing it with learned potentials"}, "values": {"sites": {"Hf": {"Vzz_1e21_V_per_m2": 0.96, "asymmetry": 0.15, "isotope": "177Hf", "quadrupole_coupling_size_MHz": 78.2, "highest_NQR_line_MHz": 16.7}, "V": {"Vzz_1e21_V_per_m2": 1.27, "asymmetry": 0.27, "Vzz_axis": "along c", "isotope": "51V", "quadrupole_coupling_size_MHz": 1.6, "highest_NQR_line_MHz": 0.34}, "Fe": {"Vzz_1e21_V_per_m2": 0.47, "asymmetry": 0.55}}}, "ground_state": {"method": "r²SCAN", "program": "dft", "energy_above_hull_meV_per_atom": 7, "magnetic_order": "antiferromagnetic", "kind_of_order_is_decided_in_this_method": false}, "notes_on_the_results": {"notes": ["By Löwdin's projections, V's d orbitals hold 3.97 electrons, and dxy + dx²−y² − (dxz + dyz)/2 − dz² is +0.11, with z along the axis of Vzz. These counts move charge from anions to cations, so they compare only between sites with like neighbours, and to about 0.03 electron. A positive imbalance makes Vzz more positive, but uneven p orbitals, which aren't counted, often outweigh it.", "At Hf and Fe, a coarser mesh of k-points may change the gradient by up to a quarter, or by 0.04 × 10²¹ V/m² where it is small.", "The gradients are those of the magnetic state, whose order, uneven filling of the orbitals or slight distortion can give a site a gradient or an asymmetry that the structure's symmetry forbids. Where it makes a site's atoms differ, the largest is given. Vzz runs from +1.18 to +1.27 at V. An NQR line leaves out the hyperfine field of that order, which would split it.", "The remaining notes are on the crystal's structure and ground state.", "The crystal lies 7 meV per atom above another structure of this formula, one built by analogy with a form of Zr₂V₃Fe, in space group R-3m.", "The magnetic order is undecided, since the lowest states are too close to rank with confidence.", "In its magnetic order, a distortion strains the crystal by up to 0.3%, which is averaged out in the structure that is given."]}, "run_times": {"this_property": ["r²SCAN single point with electric field gradients, 2 runs (24 atoms, spin-polarised): 83 s (224 k-points) and 5.8 min (504 k-points) on 16 vCPUs.", "r²SCAN single point (24 atoms, 300 k-points, spin-polarised): 2.8 min on 16 vCPUs (AMD EPYC).", "Together these used 2.7 vCPU-hours."]}}